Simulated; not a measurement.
{"title": "A matched pair for the selective deposition of Mo: Mo(CO)₆, with Si(nPr)Cl₃ as the inhibitor, on Mo(110) and on Si₃N₄", "precursor": "Mo(CO)₆ [hexacarbonylmolybdenum]", "inhibitor": "Si(nPr)Cl₃ [trichloro(propyl)silane]", "co-reactant": "H₂ [hydrogen]", "series": ["Selective deposition: Mo(CO)₆ [hexacarbonylmolybdenum], after each inhibitor, on two surfaces. The first is bare Mo(110), and the second is amorphous Si₃N₄ with 4.3 NH₂ and 4.3 NH per nm²"], "method": "Plane-wave PAW DFT, on periodic slabs. Learned potentials quenched any glass and proposed the poses and paths, and r²SCAN+rVV10 refined the lowest, so it gives the structures, bond lengths and charges. The other functionals' energies are single points on those structures, with hybrids only where the slab has a gap. A lower pose or path may exist, and only a few sorts of first reaction were searched. On a layer those were up to three sorts at what is left of the surface, and one attack on the inhibitor.", "known_errors": "Such calculations failed our test of whether they predict a measured selectivity. A kinetic rule, which we fixed beforehand, turned their energies into a call of growth on one surface, on the other, or with no selectivity. It was right for 22 of 50 published cases (44%), where always saying “no selectivity” is right for 25. Of the 25 selective cases it got 6 and had 3 backwards, and it called 9 of the other 25 selective. Where all the functionals agreed it was right for 19 of 38. On 24 further cases it got 11, as does that same guess. This tests the slabs, the energies and that rule together, and says nothing of any one energy's accuracy. The simpler comparisons of rates that are given here weren't tested themselves, and neither they nor the methods' agreement should be read as a forecast of whether or where a film grows. Each surface is one small, ideal patch, which is taken to stay as it is. A rate is that of the most reactive site that was found, however scarce, so a face with few such sites can seem as reactive as one with many. Steps, grain boundaries, dirt, later reactions, the precursor's decomposition in the gas and the growth of nuclei are left out, so a ratio of first steps' rates isn't a film's selectivity. This method's transition states missed our check against measurements: r²SCAN+rVV10 put 18 of 19, mostly of small molecules on silicon and metals, lower against the gas than experiments do, and was off by 0.38 eV on average (76% of their mean size, or 3.7 decades in a rate at 250 °C), and rev-vdW-DF2 by 0.30 eV (59%). A second check judged r²SCAN+rVV10's mean errors by pass marks that we fixed beforehand. Its measurements are mostly of small molecules, and its desorptions mostly of weakly bound ones, near 200 K. The 55 free-energy barriers to desorption from metals were 22% off, mostly too high, which passes, but is no better than guessing one value for all (rev-vdW-DF2 was 30% off, mostly too low, and misses). Without Au and Ag r²SCAN+rVV10's error is 32%, which would miss. The 31 on bare oxides and graphite were 18% off, which passes (rev-vdW-DF2 was 29% off, and misses). The 20 prefactors of desorption were 1.5 decades off, mostly too high, which only just passes, but is no better than guessing one value for all. The 16 free-energy barriers to a first reaction on metals were 26% off, mostly too low, which misses (rev-vdW-DF2 was 26% off, mostly too low, and misses). The 14 free-energy barriers to a layer's decomposition on metals were 51% off, mostly too high, which misses, and is no better than guessing one value for all (rev-vdW-DF2 was 50% off, and misses). The worst was four times too high, in a perfect layer that left its fragments no free site, and 3 more layers gave no value. The 10 chances that a precursor reacts at a collision were 4.2 decades off, too high in 8, which misses, and is no better than guessing one value for all (rev-vdW-DF2 was 4.0 decades off, too high in 8, and misses). About half of those references are our estimates from the dose that saturates a face, whereas the calculation is for its best site. The 12 chances that H₂ or CH₄ reacts at a collision with a metal were 1.6 decades off, too high in 12, which passes (rev-vdW-DF2 was 1.0 decades off, too high in 10, and passes). The 43 full layers' densities were 27% off, which misses. On metals the outcome was right for 42 of 43 molecules that react on heating, and 18 of 27 that leave whole, which misses. Another 5 of its slowest cases hadn't ended. No rate was checked for a precursor of Mo, Ru or Hf, on a native oxide, or for any precursor on a layer. The Si₃N₄ slab isn't in its lowest form. The values here count from the slab as it was prepared, unless they say otherwise.", "definitions": "Energies are electronic ones, in eV, with no zero-point term. A binding energy, a top and a reaction energy count from the surface and the molecule apart, and are negative where they lie lower. A reaction's top is its highest saddle, or what stands in for one, and its products may lie higher still. Its barrier is that top above the whole molecule's bound state, as it's given. No barrier was searched between that state and the gas or a path's start, so the desorption barrier is taken as the binding's size. A reaction's values are those of the site where its path was followed, and its product may lie lower at another. A table of the fastest reaction's rates takes each method's own fastest at each temperature. But on a layer each reaction's way in from the gas was followed too, and gives the top where it's the harder step. A layer's loss counts from the intact layer, with any co-reactant apart. It's that of one of the better-held molecules, so a weaker one may go sooner, and the last ones later. A method that has no value for it is given r²SCAN+rVV10's in the fates. Those and the uptakes are a freshly dosed layer's, before any co-reactant. A star marks what is bound to the surface, and ·H a molecule or ligand that has taken up a hydrogen.", "rates": {"about": "Rates are by transition-state theory, from each named method's energies on r²SCAN+rVV10's structures, with a value for each temperature. The spread is the range of the methods' logarithms. rev-vdW-DF2 and optB88-vdW are close kin, so their agreement shows little. Gases are ideal, with their translation, rigid rotation, symmetry number and spin. Calculated vibrations are r²SCAN+rVV10's harmonic ones, of the whole molecule and of the surface's light atoms that it engages. A small imaginary one counts as real, and any under 50 cm⁻¹ is raised to that. Estimated vibrations come from a rule of ours, which turns a gas's rigid motions into soft vibrations and is fitted to calculated ones, so their prefactors are only typical ones. On 919 calculated states, most of them outside that fit, it misses the free energy's thermal part by 12% on average (about 13-fold in a rate at 280 °C), and by far more with bulky ligands, so it's shifted to match a like calculated state where there is one. For a bulky precursor that is bonded or reacting on an insulator's layer, that shift instead comes from fits of ours to how tightly its structure is held, made on about 4,000 calculated states. With each face left out in turn, they miss those states' thermal part by 5% on average (about threefold in a rate at 250 °C). They're less sure in the most crowded states, and at a top that is no saddle. On a conductor's layer the same fits are used, and are less sure, since they were made on insulators. They're corrected there by half of their mean miss on the clean face, for that precursor or else for others. Every site is taken to cover 0.2 nm², to match the calculated one, to ignore its neighbours and to trap each molecule that strikes it while it's empty. Desorption follows from that by detailed balance. “At once” marks a constant over kT/h, about 10¹³ s⁻¹, where this theory fails and no spread is given. A reaction's rate is how fast an unreacted site is converted for good, if that were its only reaction. A product can fall back until its by-product leaves, or until a further step uses it up, which is assumed to take a second. Only the time that a site spends unreacted is counted, so a rate can exceed that step's. A reaction with no barrier, whose product lies below the bound molecule, is taken straight from the gas, with no wait as that molecule, so its rate is an upper limit. A layer's group that leaves as a molecule counts as lost only once it's in the gas. The rate includes the wait for a molecule, so it can't exceed the collisions, and methods that all reach that limit may still differ on the barrier. Tunnelling, other conformers and a weakly bound molecule's free gliding are left out, so the spread isn't the whole error. These are single steps on an ideal face, and not rates of growth.", "celsius": [150, 250, 350], "pressures_Pa": {"precursor": 10, "inhibitor": 100, "co-reactant": 100}}, "surfaces": {"Mo(110)": {"is": "bare Mo(110)", "work_function_eV": {"r²SCAN+rVV10": 4.74}}, "Si₃N₄": {"is": "amorphous Si₃N₄ with 4.3 NH₂ and 4.3 NH per nm²", "note": "This is one patch of 1.2 nm² of one glass, whose sites differ from each other and from other patches'. Its top has tetrahedra that share an edge, which may be unusually reactive.", "slab's_band_edges_from_the_vacuum_eV": {"r²SCAN+rVV10": {"highest_filled": -4.53, "lowest_empty": -0.76}, "HSE06-D3(BJ)": {"highest_filled": -5.15, "lowest_empty": -0.75}}}}, "precursor_on_the_clean_surfaces": {"Mo(110)": {"cell": "1.12 nm², 64 atoms before the gas, 3×3 k-points and 540 eV", "doubts": ["Some of these results are doubtful; see the notes after them."], "whole_molecule": {"held_by": "9 bonds between its C and the face's Mo, 4 bonds between its Mo and the face's Mo and 5 bonds between its O and the face's Mo", "shortest_distances_Å": {"its C to the face's Mo": 2.02, "its Mo to the face's Mo": 2.69, "its O to the face's Mo": 2.12}, "its_most_stretched_bond": "Mo–C, by 22%", "bader_charge_of_the_bound_molecule_e": -3.18, "binding_energy_eV": {"r²SCAN+rVV10": -5.35, "rev-vdW-DF2": -4.77, "optB88-vdW": -4.51, "spread": "0.84 eV (16%)"}, "vibrations": "calculated", "desorption": {"log10_prefactor_per_second_at_250_C": 20.0, "log10_rate_constant_per_second": {"r²SCAN+rVV10": [-44.3, -32.0, -23.7], "rev-vdW-DF2": [-37.4, -26.4, -19.0], "optB88-vdW": [-34.3, -23.9, -16.9], "spread": [10.0, 6.8]}}}, "fastest_reaction_by_r²SCAN+rVV10_at_250_C": {"equation": "Mo(CO)₆ → Mo(CO)₅* + CO*", "doubts": ["Some of these results are doubtful; see the notes after them."], "sort": "scission of its Mo–CO bond", "lengths_at_its_top_Å": {"Mo–C, parting": 2.7}, "bader_charge_of_the_gas's_atoms_at_its_end_e": -3.06, "reaction_energy_eV": {"r²SCAN+rVV10": -5.92, "rev-vdW-DF2": -5.3, "optB88-vdW": -5.03, "spread": "0.89 eV (15%)"}, "vibrations": "calculated", "log10_prefactor_per_second_at_250_C": 12.5, "notes_on_the_results": {"doubts": ["One of its bonds parts where no saddle was located, so its saddle is that of another stage.", "Its reaction energy is that of a lower form of the product, to which no way was calculated."]}}, "notes_on_the_results": {"doubts": ["The bound molecule has a bond far longer than in the gas (Mo–C, by 22%), so it's only loosely called whole."]}}, "Si₃N₄": {"whole_molecule": {"held_by": "1 hydrogen bond between its O and the face's H", "shortest_distances_Å": {"its O to the face's H": 2.25}, "bader_charge_of_the_bound_molecule_e": -0.04, "binding_energy_eV": {"r²SCAN+rVV10": -0.55, "rev-vdW-DF2": -0.41, "optB88-vdW": -0.62, "HSE06-D3(BJ)": -0.67, "ωB97M-V": -0.6, "spread": "0.26 eV (47%)"}, "vibrations": "calculated", "desorption": {"log10_prefactor_per_second_at_250_C": 16.8, "log10_rate_constant_per_second": {"r²SCAN+rVV10": [11.6, 12.6, "at once"], "rev-vdW-DF2": ["at once", "at once", "at once"], "optB88-vdW": [10.7, 11.9, 12.7], "HSE06-D3(BJ)": [10.1, 11.4], "ωB97M-V": [10.9, 12.1, 12.8]}}}, "fastest_reaction_by_r²SCAN+rVV10_at_250_C": {"equation": "Mo(CO)₆ → Mo(CO)₅* + CO", "sort": "loss of its CO to the gas", "lengths_at_its_top_Å": {"Mo–C, parting": 2.66, "Mo–N, forming": 2.89}, "reaction_energy_with_the_by_product_in_the_gas_eV": {"r²SCAN+rVV10": -0.04, "rev-vdW-DF2": 0.04, "optB88-vdW": -0.15, "HSE06-D3(BJ)": -0.2, "ωB97M-V": -0.19, "spread": "0.24 eV"}, "desorption_barrier_of_the_by_product_eV": {"r²SCAN+rVV10": 0.32, "rev-vdW-DF2": 0.29, "optB88-vdW": 0.37, "HSE06-D3(BJ)": 0.35, "ωB97M-V": 0.32, "spread": "0.08 eV (25%)"}, "vibrations": "calculated", "log10_prefactor_per_second_at_250_C": 12.6}, "other_reactions": [{"equation": "Mo(CO)₆ → MoC₆O₆(NH₂)*, with what it took from the face in brackets", "doubts": ["Some of these results are doubtful; see the notes after them."], "r²SCAN+rVV10": {"reaction_energy_eV": -0.6}, "notes_on_the_results": {"doubts": ["Its reaction energy is that of a lower form of the product, to which no way was calculated."]}}]}}, "inhibitor_on_the_clean_surfaces": {"Mo(110)": {"cell": "1.12 nm², 64 atoms before the gas, 3×3 k-points and 510 eV", "whole_molecule": {"held_by": "2 bonds between its Cl and the face's Mo", "shortest_distances_Å": {"its Cl to the face's Mo": 2.7}, "bader_charge_of_the_bound_molecule_e": -0.15, "binding_energy_eV": {"r²SCAN+rVV10": -1.02, "rev-vdW-DF2": -0.88, "optB88-vdW": -0.97, "spread": "0.14 eV (14%)"}, "vibrations": "calculated", "desorption": {"log10_prefactor_per_second_at_250_C": 17.6, "log10_rate_constant_per_second": {"r²SCAN+rVV10": [6.3, 8.5, 9.9], "rev-vdW-DF2": [8.0, 9.8, 11.1], "optB88-vdW": [6.9, 8.9, 10.3], "spread": [1.3, 1.2]}}}, "fastest_reaction_by_r²SCAN+rVV10_at_250_C": {"equation": "Si(nPr)Cl₃ → SiC₃H₇* + Cl* + Cl* + Cl*, in which further bonds part too", "doubts": ["Some of these results are doubtful; see the notes after them."], "sort": "scission of its Si–Cl bond", "bader_charge_of_the_gas's_atoms_at_its_end_e": -2.17, "reaction_energy_eV": {"r²SCAN+rVV10": -5.92, "rev-vdW-DF2": -5.42, "optB88-vdW": -5.31, "spread": "0.61 eV (10%)"}, "vibrations": "calculated", "notes_on_the_results": {"doubts": ["No barrier was found on the path to its product, so its rate is an upper limit.", "Bonds other than its own changed too, and the energies include that.", "Its reaction energy is that of a lower form of the product, to which no way was calculated."]}}}, "Si₃N₄": {"whole_molecule": {"held_by": "no bond or hydrogen bond, going by distances", "shortest_distances_Å": {"its Cl to the face's H": 2.68}, "bader_charge_of_the_bound_molecule_e": -0.02, "binding_energy_eV": {"r²SCAN+rVV10": -0.68, "rev-vdW-DF2": -0.61, "optB88-vdW": -0.82, "HSE06-D3(BJ)": -0.84, "ωB97M-V": -0.75, "spread": "0.23 eV (34%)"}, "vibrations": "calculated", "desorption": {"log10_prefactor_per_second_at_250_C": 17.5, "log10_rate_constant_per_second": {"r²SCAN+rVV10": [10.6, 12.0, 12.8], "rev-vdW-DF2": [11.5, 12.6, "at once"], "optB88-vdW": [8.9, 10.6, 11.7], "HSE06-D3(BJ)": [8.8, 11.6], "ωB97M-V": [9.8, 11.2, 12.2]}}}, "fastest_reaction_by_r²SCAN+rVV10_at_250_C": {"equation": "N–H* + Si(nPr)Cl₃ → N–Si(nPr)Cl₂* + HCl", "sort": "exchange of its Cl with the face's N–H", "lengths_at_its_top_Å": {"N–H, parting": 1.02, "Si–Cl, parting": 2.15, "Si–N, forming": 2.12}, "vibrations": "calculated", "log10_prefactor_per_second_at_250_C": 10.5}}}, "inhibitor_layers": {"Mo(110)": {"form": "a layer of SiC₃H₇ and Cl from Si(nPr)Cl₃, held by Si–Mo bonds (Si(nPr)Cl₃ → SiC₃H₇* + 3 Cl*)", "doubts": ["Some of these results are doubtful; see the notes after them."], "molecules_in_the_cell": 3, "molecules_per_nm2": 2.0, "height_Å": 6.2, "bonds_to_the_face_of_its_largest_fragment": {"Si–Mo": {"for_each_molecule": 4.0, "mean_Å": 2.6}}, "share_of_the_face_hidden_from_above": 0.9, "widest_opening_from_above_Å": 1.6, "widest_opening_with_one_missing_Å": 4.1, "energy_of_adding_the_first_eV": {"r²SCAN+rVV10": -6.06, "rev-vdW-DF2": -5.64, "optB88-vdW": -5.54, "spread": "0.52 eV (9%)"}, "loss_by_heat": {"equation": "C₃H₇Si* → C₃H₇* + Si*", "doubts": ["Some of these results are doubtful; see the notes after them."], "reaction_energy_eV": {"r²SCAN+rVV10": 1.54, "rev-vdW-DF2": 1.33, "optB88-vdW": 1.38, "spread": "0.21 eV (14%)"}, "vibrations": "calculated and estimated", "log10_rate_of_crossing_its_top_per_molecule_per_second": {"r²SCAN+rVV10": [-10.5, -6.0, -2.9], "rev-vdW-DF2": [-7.5, -3.6, -0.8], "optB88-vdW": [-8.0, -4.0, -1.2], "spread": [3.0, 2.4, 2.1]}, "notes_on_the_results": {"doubts": ["By r²SCAN+rVV10 at 250 °C its product mostly falls back, so its rate of crossing is an upper limit on its decomposing by this path.", "In C₃H₇Si* → C₃H₇* + Si* nothing was followed to the gas. Its products lie where the path ended, which may be far above their lowest places. So the molecule may decompose nearly as fast as it crosses that top."]}}, "notes_on_the_results": {"doubts": ["A lone molecule's first product reacted further as DFT relaxed it, and the layer is of what it became. In a crowded layer that might not happen."]}}, "Si₃N₄": {"form": "a layer of SiC₃H₇Cl₂ from Si(nPr)Cl₃, held by Si–N bonds, in place of some of the face's H (Si(nPr)Cl₃ + H* → SiC₃H₇Cl₂* + HCl)", "doubts": ["Some of these results are doubtful; see the notes after them."], "molecules_in_the_cell": 3, "molecules_per_nm2": 2.6, "height_Å": 5.2, "bonds_to_the_face": {"Si–N": {"for_each_molecule": 1.0, "mean_Å": 1.69}}, "share_of_the_face_hidden_from_above": 0.86, "widest_opening_from_above_Å": 2.5, "widest_opening_with_one_missing_Å": 4.0, "face's_protons_left_in_the_cell": {"N–H": 12}, "energy_of_adding_the_first_eV": {"r²SCAN+rVV10": -0.54, "rev-vdW-DF2": -0.52, "optB88-vdW": -0.7, "HSE06-D3(BJ)": -0.77, "ωB97M-V": -0.68, "spread": "0.25 eV (46%)"}, "loss_by_heat": {"equation": "C₃H₈Cl₂NSi* + H* → C₃H₉Cl₂NSi", "doubts": ["Some of these results are doubtful; see the notes after them."], "reaction_energy_with_the_by_product_in_the_gas_eV": {"r²SCAN+rVV10": 3.14, "rev-vdW-DF2": 2.82, "optB88-vdW": 3.2, "HSE06-D3(BJ)": 3.37, "ωB97M-V": 3.46, "spread": "0.64 eV (20%)"}, "vibrations": "calculated", "log10_rate_per_molecule_per_second": {"r²SCAN+rVV10": [-19.3, -13.1, -8.8], "rev-vdW-DF2": [-17.2, -11.4, -7.4], "optB88-vdW": [-18.3, -12.2, -8.0], "HSE06-D3(BJ)": [-19.6, -13.0, -8.7], "ωB97M-V": [-20.8, -14.1, -9.6], "spread": [3.6, 2.7, 2.2]}, "notes_on_the_results": {"doubts": ["The layer is crowded, in that its weakest molecule gains 0.6 eV less than a lone one in r²SCAN+rVV10. Any one molecule's loss can relieve that, so a fast loss may only thin the layer."]}}, "loss_by_H₂": {"equation": "C₃H₇Cl₂Si* + H₂ → C₃H₈Cl₂Si + H*", "doubts": ["Some of these results are doubtful; see the notes after them."], "reaction_energy_with_the_by_product_in_the_gas_eV": {"r²SCAN+rVV10": 1.14, "rev-vdW-DF2": 1.07, "optB88-vdW": 1.37, "HSE06-D3(BJ)": 1.24, "ωB97M-V": 1.33, "spread": "0.30 eV (26%)"}, "vibrations": "calculated", "log10_rate_per_molecule_per_second": {"r²SCAN+rVV10": [-20.7, -16.1, -13.0], "rev-vdW-DF2": [-20.4, -15.8, -12.8], "optB88-vdW": [-21.3, -16.5, -13.3], "HSE06-D3(BJ)": [-20.5, -12.8], "ωB97M-V": [-22.7, -17.7, -14.3]}, "notes_on_the_results": {"doubts": ["A stretch of its way has no located saddle, and a higher one may lie there.", "The layer is crowded, in that its weakest molecule gains 0.6 eV less than a lone one in r²SCAN+rVV10. Any one molecule's loss can relieve that, so a fast loss may only thin the layer."]}}, "notes_on_the_results": {"doubts": ["Its first molecule's energy is -0.54 eV in r²SCAN+rVV10, where the separate calculation of its reactions on the clean face gave -0.04, at another site or in another pose or cell."]}}}, "precursor_on_a_full_layer": {"Si₃N₄": {"not_searched": ["No attack on the inhibitor was searched, since none of the usual sorts suits it and this precursor."], "whole_molecule": {"held_by": "no bond or hydrogen bond, going by distances", "shortest_distances_Å": {"its O to an inhibitor's H": 2.52}, "height_of_its_Mo_above_the_undisturbed_layer's_highest_heavy_atom_Å": 1.2, "bader_charge_of_the_bound_molecule_e": -0.03, "binding_energy_eV": {"r²SCAN+rVV10": -0.6, "rev-vdW-DF2": -0.53, "optB88-vdW": -0.81, "HSE06-D3(BJ)": -0.66, "ωB97M-V": -0.68, "spread": "0.28 eV (47%)"}, "vibrations": "estimated", "desorption": {"log10_prefactor_per_second_at_250_C": 16.4, "log10_rate_constant_per_second": {"r²SCAN+rVV10": [10.6, 11.7, 12.4], "rev-vdW-DF2": [11.5, 12.4, 13.1], "optB88-vdW": [9.7, 10.8], "HSE06-D3(BJ)": [9.9, 11.1, 12.0], "ωB97M-V": [9.7, 11.0, 11.8]}}}, "fastest_reaction_by_r²SCAN+rVV10_at_250_C": {"equation": "Mo(CO)₆ → Mo(CO)₅* + CO", "doubts": ["Its by-product was started where a simple model of dispersion holds it well, so it may bind more strongly elsewhere on the surface."], "sort": "loss of its CO to the gas", "lengths_at_its_top_Å": {"Mo–C, parting": 3.01, "Mo–N, forming": 2.85}, "reaction_energy_with_the_by_product_in_the_gas_eV": {"r²SCAN+rVV10": 1.09, "rev-vdW-DF2": 1.27, "optB88-vdW": 0.96, "HSE06-D3(BJ)": 1.02, "ωB97M-V": 0.86, "spread": "0.41 eV (38%)"}, "desorption_barrier_of_the_by_product_eV": {"r²SCAN+rVV10": 0.13, "rev-vdW-DF2": 0.1, "optB88-vdW": 0.17, "HSE06-D3(BJ)": 0.12, "ωB97M-V": 0.13, "spread": "0.07 eV (54%)"}, "vibrations": "estimated", "log10_prefactor_per_second_at_250_C": 11.4}, "other_reactions": [{"equation": "Mo(CO)₆ → MoC₆O₆(NH₂)*, with what it took from the face in brackets", "doubts": ["Its way in between the inhibitors wasn't followed all the way from the gas, and may have a higher point.", "Some of these results are doubtful; see the notes after them."], "r²SCAN+rVV10": {"reaction_energy_eV": 1.28}, "notes_on_the_results": {"doubts": ["Its saddle wasn't followed down to the reactants and the products."]}}]}}, "precursor_on_a_layer_with_one_molecule_missing": {"Mo(110)": {"cell": "1.54 nm², with 116 atoms in the slab and its layer, 2×2 k-points and a cutoff of 540 eV", "not_searched": ["No attack on the inhibitor was searched, since none of the usual sorts suits it and this precursor."], "whole_molecule": {"held_by": "bonding of its O to the face's Mo", "shortest_distances_Å": {"its O to the face's Mo": 2.23}, "height_of_its_Mo_above_the_undisturbed_layer's_highest_heavy_atom_Å": 1.2, "bader_charge_of_the_bound_molecule_e": -0.12, "binding_energy_eV": {"r²SCAN+rVV10": -0.8, "rev-vdW-DF2": -0.65, "optB88-vdW": -0.88, "spread": "0.23 eV (29%)"}, "vibrations": "estimated", "desorption": {"log10_prefactor_per_second_at_250_C": 16.7, "log10_rate_constant_per_second": {"r²SCAN+rVV10": [7.5, 9.3, 10.5], "rev-vdW-DF2": [9.4, 10.8, 11.7], "optB88-vdW": [8.6, 9.8]}}}, "fastest_reaction_by_r²SCAN+rVV10_at_250_C": {"doubts": ["Some of these results are doubtful; see the notes after them."], "sort": "scission of its Mo–CO bond", "reaction_energy_eV": {"r²SCAN+rVV10": -3.47, "rev-vdW-DF2": -2.93, "optB88-vdW": -2.81, "spread": "0.66 eV (19%)"}, "vibrations": "estimated", "log10_prefactor_per_second_at_250_C": 12.8, "notes_on_the_results": {"doubts": ["A constrained structure stands in for its transition state, so its rate is rough.", "Its top is a structure with the whole precursor held where its way in between the inhibitors was hardest in the learned potential. That top, and so the barrier, are those of getting in between the inhibitors, and not of the change in bonds.", "The search met a form of the layer that lies 0.30 eV below the one that it was given, and its energies count from that.", "The search moved inhibitors by up to 1.8 Å across the face, and the energies include that. No barrier to those moves was calculated, so the layer may block more than this shows.", "Other bonds changed too, or an inhibitor was pushed up, and the energies include that."]}}, "notes_on_the_results": {"doubts": ["The search met a form of the layer that lies 0.30 eV below the one that it was given, and its energies count from that."]}}, "Si₃N₄": {"not_searched": ["No attack on the inhibitor was searched, since none of the usual sorts suits it and this precursor."], "whole_molecule": {"held_by": "no bond or hydrogen bond, going by distances", "height_of_its_Mo_above_the_undisturbed_layer's_highest_heavy_atom_Å": 2.1, "bader_charge_of_the_bound_molecule_e": -0.03, "binding_energy_eV": {"r²SCAN+rVV10": -0.53, "rev-vdW-DF2": -0.44, "optB88-vdW": -0.67, "HSE06-D3(BJ)": -0.58, "ωB97M-V": -0.57, "spread": "0.23 eV (43%)"}, "vibrations": "estimated", "desorption": {"log10_prefactor_per_second_at_250_C": 16.4, "log10_rate_constant_per_second": {"r²SCAN+rVV10": [11.5, 12.5, 13.1], "rev-vdW-DF2": [12.5, "at once", "at once"], "optB88-vdW": [9.8, 11.1, 11.9], "HSE06-D3(BJ)": [10.8, 11.9, 12.6], "ωB97M-V": [10.9, 12.0, 12.7], "spread": [2.7, null, null]}}}, "fastest_reaction_by_r²SCAN+rVV10_at_250_C": {"equation": "Mo(CO)₆ → Mo(CO)₅* + CO", "sort": "loss of its CO to the gas", "lengths_at_its_top_Å": {"Mo–C, parting": 3.11, "Mo–N, forming": 2.91}, "reaction_energy_with_the_by_product_in_the_gas_eV": {"r²SCAN+rVV10": 0.91, "rev-vdW-DF2": 1.12, "optB88-vdW": 0.83, "HSE06-D3(BJ)": 0.81, "ωB97M-V": 0.67, "spread": "0.45 eV (49%)"}, "desorption_barrier_of_the_by_product_eV": {"r²SCAN+rVV10": 0.12, "rev-vdW-DF2": 0.12, "optB88-vdW": 0.19, "HSE06-D3(BJ)": 0.14, "ωB97M-V": 0.13, "spread": "0.07 eV (58%)"}, "vibrations": "estimated", "log10_prefactor_per_second_at_250_C": 12.0}}}, "run_times": {"about": "Measured hours of all the calculations that this pair draws on, most of which other records share. A card is a GPU.", "programs": ["dft", "dft", "PET-MAD-S 1.6.0", "simple-dftd3 1.7"], "r²SCAN+rVV10": {"core_hours": 728.47}, "rev-vdW-DF2": {"core_hours": 90.11}, "optB88-vdW": {"core_hours": 99.47}, "HSE06-D3(BJ)": {"core_hours": 32.67, "card_hours": 0.11}, "ωB97M-V": {"core_hours": 98.5, "card_hours": 0.21}, "searches, and other runs": {"core_hours": 442.58, "card_hours": 0.21}}}